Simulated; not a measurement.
{"formula": "V3IrPt2", "space_group": "Imma", "property": "Bader charges", "method": {"name": "r²SCAN, with Bader's analysis of the density", "program": "our DFT code", "known_error": "In our tests on over 100 crystals, our DFT code's and VASP's mean charges of an element differed by 0.01 e in the median, and by about 0.3 e at most, in perchlorates, where our DFT code's match a calculation with all the electrons."}, "notes": ["Sites are numbered by element in the order of the structure's list, and are given only where an element's atoms differ by 0.05 e or more.", "A Bader charge is not an oxidation state: in a salt it's usually smaller, and in an alloy it also counts how the atoms share the space.", "Our own script averages the atoms' charges, and gives any maximum of the density on a bond between two like atoms of a non-metal or metalloid to those atoms.", "Electrons between the atoms, as in an electride, count as an atom's unless the density has a maximum there.", "The values leave out spin–orbit coupling.", "The remaining notes are on the crystal's structure and ground state.", "r²SCAN can give a metal moments that are too large, or that the real one lacks, and can choose the wrong order."], "structure": {"cell": {"a": 3.843, "b": 7.59, "c": 11.521}, "sites": [["V", "4a", 0, 0, 0], ["V", "8h", 0, 0.0075, 0.3314], ["Ir", "4e", 0, 0.25, 0.1657], ["Pt", "4e", 0, 0.25, 0.5021], ["Pt", "4e", 0, 0.25, 0.8322]], "relaxed_in": "r²SCAN", "starting_structure": "a calculated one from the Alexandria database"}, "values": {"mean_charges_e": {"V": 1.15, "Ir": -1.17, "Pt": -1.14}, "charges_of_unlike_sites_e": {"Pt1": -1.17, "Pt2": -1.11}, "mean_basin_volumes_Å3": {"V": 9.6, "Ir": 18.3, "Pt": 18.5}}, "ground_state": {"method": "r²SCAN", "program": "our DFT code", "energy_above_hull_meV_per_atom": 32, "magnetic_order": "ferrimagnetic", "kind_of_order_is_decided_in_this_method": false}, "run_times": {"this_property": ["Our DFT code, r²SCAN single point with Bader charges (12 atoms, 540 k-points, spin-polarised): 26 s on 16 vCPUs (AMD EPYC)."]}}